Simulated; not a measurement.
{"formula": "MgZrN2", "space_group": "R-3m", "property": "lattice thermal conductivity", "of": {"temperature_K": 300}, "method": {"name": "the phonons' Boltzmann equation with three-phonon, four-phonon and isotope scattering, and wave-like tunnelling between branches, on forces from r²SCAN", "program": "The DFT code, phono3py 4.13 and FourPhonon 1.3, with our own scripts for the force constants", "known_error": "In our test of r²SCAN near 300 K on 44 crystals that are bonded in three dimensions, it lay typically 13% above single crystals' measured values and 50% above polycrystals', and one in ten was off by a factor of 2."}, "notes": ["The crystal is taken as perfectly ordered, and any mixing of its elements on one kind of site, as in a solid solution, would usually lower the conductivity, and greatly if their masses differ widely.", "The conductivity is a mean over directions, for the perfect lattice as it is at 0 K, whether or not that survives to this temperature.", "The force constants were fitted to the forces in 108 randomly displaced supercells, with Born charges found by perturbation theory with r²SCAN.", "The strongest bonds set the cubic forces' share, which says little of a loosely held atom.", "The carriers' medians are weighted by the heat that each mode carries, and that of the free path needn't be the product of the other two. These medians follow whichever modes still carry the heat, so more scattering can raise them.", "Branches are counted from the lowest at each wavevector.", "The phonons' mesh has 3,249 wavevectors, and a listed mode's share of the heat is that of all its equivalent wavevectors together. The modes nearest Γ also stand for the longer waves that the mesh misses, so their shares, and those of the lowest frequencies, depend on the mesh.", "Tunnelling between branches is in the conductivity, and is left out of the shares of the heat and of the medians.", "The grains' walls are taken to scatter every phonon. The values by axis within one grain have the bulk crystal's tunnelling.", "Wavevectors q are in the reciprocal axes of the conventional cell.", "The remaining notes are on the crystal's structure and ground state.", "The gap in r²SCAN is typically 20 to 30% too narrow, by our tests."], "caution": "The crystal's structure or ground state is in some doubt; see the notes after the results.", "values": {"conductivity_W_per_m_K": 16, "conductivity_by_axis_W_per_m_K": {"a": 18, "b": 18, "c": 10}, "isotopically_pure_conductivity_W_per_m_K": 16, "conductivity_in_100_nm_grains_W_per_m_K": 10, "conductivity_by_axis_within_one_100_nm_grain_W_per_m_K": {"a": 12, "b": 12, "c": 5.8}, "frequency_below_which_heat_is_carried_in_100_nm_grains_cm-1": {"50%": 158, "90%": 367}, "percent_of_heat_by_the_lowest_three_branches_in_100_nm_grains": 70, "lattice_thermal_diffusivity_mm2_per_s": 5.7, "isochoric_heat_capacity_MJ_per_m3_K": 2.76, "heat_carriers": {"median_free_path_nm": 33, "median_speed_km_per_s": 4.7, "median_lifetime_ps": 6.2, "percent_of_heat_capacity_that_carries_half_the_heat": 1.2}, "frequency_below_which_heat_is_carried_cm-1": {"50%": 115, "90%": 292}, "percent_of_heat_by_frequency_cm-1": {"0 to 50": 5, "50 to 100": 37, "100 to 150": 21, "150 to 200": 13, "200 to 250": 9, "250 to 300": 6, "300 to 350": 2, "350 to 400": 2, "400 to 450": 3, "over 450": 2}, "percent_of_heat_by_branch": {"1": 13, "2": 36, "3": 31, "4": 6, "5": 6, "6": 1, "7 to 12": 7}, "modes_that_carry_the_most_heat": [{"branch": 3, "at": "q = (1/19, 0, 0)", "equivalent_wavevectors": 6, "frequency_cm-1": 57, "speed_km_per_s": 9.1, "lifetime_ps": 50, "percent_of_heat": 7.4}, {"branch": 3, "at": "q = (0, 0, 1/3)", "equivalent_wavevectors": 2, "frequency_cm-1": 60, "speed_km_per_s": 8.1, "lifetime_ps": 67, "percent_of_heat": 3.5}, {"branch": 2, "at": "q = (0, 1/19, 1/3)", "equivalent_wavevectors": 6, "frequency_cm-1": 54, "speed_km_per_s": 5.5, "lifetime_ps": 60, "percent_of_heat": 3.2}, {"branch": 2, "at": "q = (1/19, 0, 0)", "equivalent_wavevectors": 6, "frequency_cm-1": 35, "speed_km_per_s": 5.7, "lifetime_ps": 54, "percent_of_heat": 3.1}, {"branch": 3, "at": "q = (0, 1/19, 1/3)", "equivalent_wavevectors": 6, "frequency_cm-1": 79, "speed_km_per_s": 8.1, "lifetime_ps": 17, "percent_of_heat": 2.0}, {"branch": 3, "at": "q = (1/19, 1/19, 0)", "equivalent_wavevectors": 6, "frequency_cm-1": 97, "speed_km_per_s": 8.8, "lifetime_ps": 18, "percent_of_heat": 1.9}, {"branch": 1, "at": "q = (1/19, 0, 1/3)", "equivalent_wavevectors": 6, "frequency_cm-1": 51, "speed_km_per_s": 6.0, "lifetime_ps": 30, "percent_of_heat": 1.9}, {"branch": 2, "at": "q = (1/19, 0, 1/3)", "equivalent_wavevectors": 6, "frequency_cm-1": 53, "speed_km_per_s": 5.2, "lifetime_ps": 36, "percent_of_heat": 1.7}], "heat_capacity_weighted_anharmonic_linewidth_percent_of_frequency": 2.0, "cubic_forces_at_classical_thermal_displacements_percent_of_harmonic": 12, "four_phonon_percent_of_heat_carrying_phonons_scattering": 6, "tunnelling_percent_of_conductivity": 2}, "structure": {"cell": {"a": 3.214, "c": 15.383}, "sites": [["Mg", "3a", 0, 0, 0], ["Zr", "3b", 0, 0, 0.5], ["N", "6c", 0, 0, 0.2461]], "relaxed_in": "r²SCAN", "starting_structure": "a calculated one from the Alexandria database"}, "ground_state": {"method": "r²SCAN", "program": "dft", "energy_above_hull_meV_per_atom": 11, "magnetic_order": "none"}, "notes_on_the_results": {"notes": ["The conductivity would be 7% higher without four-phonon scattering, and 1% lower in the relaxation-time approximation.", "Our own correction for the longest sound waves, which phono3py's mesh samples poorly, gives 11% of the conductivity.", "By the fitted force constants, the lowest optical mode at Γ is 166 cm⁻¹, moving the atoms mostly perpendicular to c, with 50% of its kinetic energy on Mg, 34% on Zr and 16% on N; and the lowest mode of the waves that double the cell, at q = (0, 0, 3/2), is 83 cm⁻¹, moving the atoms mostly perpendicular to c, with 94% of its kinetic energy on Zr.", "A separate calculation of its harmonic spectrum, by frozen waves, found no imaginary mode at its own wavevectors.", "The remaining notes are on the crystal's structure and ground state.", "The crystal lies 11 meV per atom above another structure of this formula, one from the Materials Project in space group I4_1/amd."]}, "run_times": {"this_property": ["Drawing of randomly displaced supercells: 1 s on 4 vCPUs (Intel Xeon).", "r²SCAN single point, 108 runs: from 6 s (16 atoms, 3×3×3 k-mesh) to 26 s (32 atoms, 18 k-points) on 4 vCPUs (AMD EPYC), summing to 23 min.", "r²SCAN single point, 4 runs (32 atoms): from 8 s to 15 s (both of those: 48 k-points) on 16 vCPUs (AMD EPYC), summing to 45 s.", "r²SCAN DFPT permittivity and Born charges with their ground state (4 atoms, 338 k-points, further k-points of its own for the field's response): 17 s on 4 vCPUs (AMD EPYC).", "phono3py and FourPhonon, phonon Boltzmann transport with three-phonon scattering and randomly sampled four-phonon processes, after a fit of force constants to given forces (4 atoms, 3,249 three-phonon q-points): 2.2 min on 16 vCPUs (AMD EPYC).", "Together these used 2.3 vCPU-hours."]}}